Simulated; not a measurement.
{"material": "amorphous Ta₀.₆Ba₀.₄O₁.₉ on GaN", "family": "amorphous insulators on GaN and silicon carbide", "design": {"channel": "GaN", "host": "Ta", "guest": "Ba", "share": 0.4, "nitrogen": 0}, "what": "one periodic stack of amorphous Ta₀.₆Ba₀.₄O₁.₉ and GaN(0001), with two interfaces", "formula": "Ba13Ga120Ta20H18N120O72", "method": "Quenched from the melt with the learned potential PET-MAD, and partly relaxed in r²SCAN with the channel's inner planes held. The barriers use this stack's line-up, HSE06 edges for the channel, and dielectric-dependent PBE0 edges for the vibrating glass. The channel is two mirrored halves, whose backs are capped with hydrogen and face each other across a gap.", "check_against_measurements": {"summary": "Barriers for holes were compared with 18 photoemission values from three groups, mostly of simple oxides on GaN. A change of insulator within one group's values was 0.63 eV off, against 1.03 eV for predicting no change, but among the metal oxides alone it was hardly better than predicting no change. Barriers for electrons failed the same check (1.6 eV off, no better than no change), and oxynitrides, the interface's own dipole and the other properties are unchecked.", "properties": {"barrier for holes": {"bar": "missed, with an error in a change of 0.63 eV, where 0.5 was allowed and predicting no change gives 1.03", "least_change_taken_as_resolved": "0.65 eV"}}, "failed": {"barrier for electrons": "an error in a change of 1.63 eV, against a bar of 0.50 and 1.60 for predicting no change"}}, "known_limit": "Against 12 measured cases on GaN and SiC, ten of this method's conduction edges were within about 0.8 eV, as often high as low. MgO's was about 3 eV too low, and that of an oxide of Al and Ti 1.5 eV too high. So a change in the barrier for electrons between insulators was no better than predicting none.", "caveats": ["By our own rule, a cell is partly crystallised if its cations' strongest Bragg peak is over half a perfect crystal's. Glassy ones have 0.15 to 0.4 of it, and some lie between.", "The hybrid's gaps of these glasses can miss those of real films by about 2 eV either way. Silica's is 9.9 eV against a measured 8.9 (Afanas'ev and Stesmans, 2000), and MgO's barriers on GaN are 2.3 eV for holes and 0.1 for electrons, against a measured 1.2 and 2.8 (Supardan and colleagues, 2019)."], "against_photoemission": "This very pair wasn't compared. In the check's Ta₂O₅ on GaN, the insulator's conduction edge over the channel's valence edge is 0.78 eV above one group's measured value, and the barrier for holes is 0.44 eV above one group's measured value. This design may miss by another amount.", "quench_ps": 13.8, "partly_crystallised": false, "strongest_bragg_peak_of_the_cations": 0.25, "barriers_ev": {"electrons": 1.547, "holes": 1.715}, "r2scan_gap_at_one_k_point_ev": 2.403, "largest_force_left_ev_angstrom": 0.237, "structure_from_learned_potential": {"lattice_angstrom": [[9.567, 5.524, 0.0], [-9.567, 5.524, 0.0], [0.0, 0.0, 49.213]], "sites_fractional": [["Ga", 0.9974, 0.5072, 0.5687], ["Ga", 0.1606, 0.8478, 0.5657], ["Ga", 0.0122, 0.9977, 0.5694], ["Ga", 0.1627, 0.3347, 0.5685], ["Ga", 0.3284, 0.6696, 0.5666], ["Ga", 0.3124, 0.1453, 0.5698], ["Ga", 0.4874, 0.492, 0.5706], ["Ga", 0.653, 0.8227, 0.5739], ["Ga", 0.4945, 0.9982, 0.5723], ["Ga", 0.6644, 0.3292, 0.5713], ["Ga", 0.821, 0.6583, 0.5695], ["Ga", 0.838, 0.1693, 0.5738], ["N", 0.1627, 0.6758, 0.5562], ["N", 0.3363, 0.9994, 0.5545], ["N", 0.1635, 0.1696, 0.5553], ["N", 0.3273, 0.5003, 0.5557], ["N", 0.5003, 0.8363, 0.5572], ["N", 0.4891, 0.3221, 0.56], ["N", 0.6551, 0.66, 0.5579], ["N", 0.8335, 0.9944, 0.5619], ["N", 0.6675, 0.1627, 0.559], ["N", 0.8256, 0.4961, 0.5561], ["N", 0.9836, 0.8227, 0.555], ["N", 0.9954, 0.3373, 0.5572], ["Ga", 0.166, 0.6675, 0.5166], ["Ga", 0.3354, 0.0007, 0.5161], ["Ga", 0.1667, 0.1672, 0.5164], ["Ga", 0.3329, 0.4995, 0.5167], ["Ga", 0.5014, 0.8351, 0.5177], ["Ga", 0.4989, 0.3317, 0.5185], ["Ga", 0.6651, 0.6665, 0.518], ["Ga", 0.8328, 0.999, 0.5192], ["Ga", 0.6671, 0.166, 0.5188], ["Ga", 0.8321, 0.4995, 0.5171], ["Ga", 0.9971, 0.8316, 0.5161], ["Ga", 0.9986, 0.3332, 0.5176], ["N", 0.0, 0.5, 0.5043], ["N", 0.1667, 0.8333, 0.5043], ["N", 0.0, 0.0, 0.5043], ["N", 0.1667, 0.3333, 0.5043], ["N", 0.3333, 0.6667, 0.5043], ["N", 0.3333, 0.1667, 0.5043], ["N", 0.5, 0.5, 0.5043], ["N", 0.6667, 0.8333, 0.5043], ["N", 0.5, 0.0, 0.5043], ["N", 0.6667, 0.3333, 0.5043], ["N", 0.8333, 0.6667, 0.5043], ["N", 0.8333, 0.1667, 0.5043], ["Ga", 0.0, 0.5, 0.4646], ["Ga", 0.1667, 0.8333, 0.4646], ["Ga", 0.0, 0.0, 0.4646], ["Ga", 0.1667, 0.3333, 0.4646], ["Ga", 0.3333, 0.6667, 0.4646], ["Ga", 0.3333, 0.1667, 0.4646], ["Ga", 0.5, 0.5, 0.4646], ["Ga", 0.6667, 0.8333, 0.4646], ["Ga", 0.5, 0.0, 0.4646], ["Ga", 0.6667, 0.3333, 0.4646], ["Ga", 0.8333, 0.6667, 0.4646], ["Ga", 0.8333, 0.1667, 0.4646], ["N", 0.1667, 0.6667, 0.4516], ["N", 0.3333, 1.0, 0.4516], ["N", 0.1667, 0.1667, 0.4516], ["N", 0.3333, 0.5, 0.4516], ["N", 0.5, 0.8333, 0.4516], ["N", 0.5, 0.3333, 0.4516], ["N", 0.6667, 0.6667, 0.4516], ["N", 0.8333, 1.0, 0.4516], ["N", 0.6667, 0.1667, 0.4516], ["N", 0.8333, 0.5, 0.4516], ["N", 0.0, 0.8333, 0.4516], ["N", 1.0, 0.3333, 0.4516], ["Ga", 0.1667, 0.6667, 0.4118], ["Ga", 0.3333, 1.0, 0.4118], ["Ga", 0.1667, 0.1667, 0.4118], ["Ga", 0.3333, 0.5, 0.4118], ["Ga", 0.5, 0.8333, 0.4118], ["Ga", 0.5, 0.3333, 0.4118], ["Ga", 0.6667, 0.6667, 0.4118], ["Ga", 0.8333, 1.0, 0.4118], ["Ga", 0.6667, 0.1667, 0.4118], ["Ga", 0.8333, 0.5, 0.4118], ["Ga", 0.0, 0.8333, 0.4118], ["Ga", 1.0, 0.3333, 0.4118], ["N", 0.0, 0.5, 0.3988], ["N", 0.1667, 0.8333, 0.3988], ["N", 0.0, 0.0, 0.3988], ["N", 0.1667, 0.3333, 0.3988], ["N", 0.3333, 0.6667, 0.3988], ["N", 0.3333, 0.1667, 0.3988], ["N", 0.5, 0.5, 0.3988], ["N", 0.6667, 0.8333, 0.3988], ["N", 0.5, 0.0, 0.3988], ["N", 0.6667, 0.3333, 0.3988], ["N", 0.8333, 0.6667, 0.3988], ["N", 0.8333, 0.1667, 0.3988], ["Ga", 0.0, 0.5, 0.359], ["Ga", 0.1667, 0.8333, 0.359], ["Ga", 0.0, 0.0, 0.359], ["Ga", 0.1667, 0.3333, 0.359], ["Ga", 0.3333, 0.6667, 0.359], ["Ga", 0.3333, 0.1667, 0.359], ["Ga", 0.5, 0.5, 0.359], ["Ga", 0.6667, 0.8333, 0.359], ["Ga", 0.5, 0.0, 0.359], ["Ga", 0.6667, 0.3333, 0.359], ["Ga", 0.8333, 0.6667, 0.359], ["Ga", 0.8333, 0.1667, 0.359], ["N", 0.1667, 0.6667, 0.346], ["N", 0.3333, 1.0, 0.346], ["N", 0.1667, 0.1667, 0.346], ["N", 0.3333, 0.5, 0.346], ["N", 0.5, 0.8333, 0.346], ["N", 0.5, 0.3333, 0.346], ["N", 0.6667, 0.6667, 0.346], ["N", 0.8333, 1.0, 0.346], ["N", 0.6667, 0.1667, 0.346], ["N", 0.8333, 0.5, 0.346], ["N", 0.0, 0.8333, 0.346], ["N", 1.0, 0.3333, 0.346], ["H", 0.3333, 1.0, 0.3253], ["H", 0.1667, 0.1667, 0.3253], ["H", 0.3333, 0.5, 0.3253], ["H", 0.5, 0.8333, 0.3253], ["H", 0.6667, 0.6667, 0.3253], ["H", 0.6667, 0.1667, 0.3253], ["H", 0.8333, 0.5, 0.3253], ["H", 0.0, 0.8333, 0.3253], ["H", 1.0, 0.3333, 0.3253], ["Ga", 0.0016, 0.5031, 0.9996], ["Ga", 0.1677, 0.8357, 0.9991], ["Ga", 0.9996, 0.9992, 0.9997], ["Ga", 0.1646, 0.331, 0.0003], ["Ga", 0.3338, 0.6703, 0.0011], ["Ga", 0.3323, 0.1666, 0.0016], ["Ga", 0.4987, 0.5003, 0.001], ["Ga", 0.6654, 0.8339, 0.0009], ["Ga", 0.5, 0.0002, 0.9997], ["Ga", 0.6699, 0.3332, 0.0003], ["Ga", 0.8316, 0.6699, 0.999], ["Ga", 0.8342, 0.1647, 0.0004], ["N", 0.1659, 0.6688, 0.0126], ["N", 0.3341, 0.0002, 0.0136], ["N", 0.1652, 0.1647, 0.0136], ["N", 0.33, 0.4988, 0.0131], ["N", 0.5012, 0.8368, 0.0138], ["N", 0.5021, 0.3342, 0.0126], ["N", 0.6649, 0.6666, 0.0137], ["N", 0.8336, 0.9995, 0.0133], ["N", 0.6672, 0.1653, 0.013], ["N", 0.8345, 0.5043, 0.0124], ["N", 0.0006, 0.8336, 0.0125], ["N", 0.9994, 0.335, 0.0131], ["Ga", 0.1663, 0.6671, 0.0525], ["Ga", 0.3335, 0.9995, 0.0528], ["Ga", 0.1661, 0.1661, 0.0529], ["Ga", 0.3327, 0.4996, 0.0527], ["Ga", 0.5006, 0.8343, 0.053], ["Ga", 0.5007, 0.3335, 0.0527], ["Ga", 0.667, 0.6668, 0.0529], ["Ga", 0.8336, 0.0, 0.0528], ["Ga", 0.6665, 0.166, 0.0526], ["Ga", 0.8338, 0.5012, 0.0523], ["Ga", 0.0003, 0.8334, 0.0522], ["Ga", 0.0, 0.3338, 0.0526], ["N", 0.0, 0.5, 0.0658], ["N", 0.1667, 0.8333, 0.0658], ["N", 0.0, 0.0, 0.0658], ["N", 0.1667, 0.3333, 0.0658], ["N", 0.3333, 0.6667, 0.0658], ["N", 0.3333, 0.1667, 0.0658], ["N", 0.5, 0.5, 0.0658], ["N", 0.6667, 0.8333, 0.0658], ["N", 0.5, 0.0, 0.0658], ["N", 0.6667, 0.3333, 0.0658], ["N", 0.8333, 0.6667, 0.0658], ["N", 0.8333, 0.1667, 0.0658], ["Ga", 0.0, 0.5, 0.1055], ["Ga", 0.1667, 0.8333, 0.1055], ["Ga", 0.0, 0.0, 0.1055], ["Ga", 0.1667, 0.3333, 0.1055], ["Ga", 0.3333, 0.6667, 0.1055], ["Ga", 0.3333, 0.1667, 0.1055], ["Ga", 0.5, 0.5, 0.1055], ["Ga", 0.6667, 0.8333, 0.1055], ["Ga", 0.5, 0.0, 0.1055], ["Ga", 0.6667, 0.3333, 0.1055], ["Ga", 0.8333, 0.6667, 0.1055], ["Ga", 0.8333, 0.1667, 0.1055], ["N", 0.1667, 0.6667, 0.1186], ["N", 0.3333, 1.0, 0.1186], ["N", 0.1667, 0.1667, 0.1186], ["N", 0.3333, 0.5, 0.1186], ["N", 0.5, 0.8333, 0.1186], ["N", 0.5, 0.3333, 0.1186], ["N", 0.6667, 0.6667, 0.1186], ["N", 0.8333, 1.0, 0.1186], ["N", 0.6667, 0.1667, 0.1186], ["N", 0.8333, 0.5, 0.1186], ["N", 0.0, 0.8333, 0.1186], ["N", 1.0, 0.3333, 0.1186], ["Ga", 0.1667, 0.6667, 0.1583], ["Ga", 0.3333, 1.0, 0.1583], ["Ga", 0.1667, 0.1667, 0.1583], ["Ga", 0.3333, 0.5, 0.1583], ["Ga", 0.5, 0.8333, 0.1583], ["Ga", 0.5, 0.3333, 0.1583], ["Ga", 0.6667, 0.6667, 0.1583], ["Ga", 0.8333, 1.0, 0.1583], ["Ga", 0.6667, 0.1667, 0.1583], ["Ga", 0.8333, 0.5, 0.1583], ["Ga", 0.0, 0.8333, 0.1583], ["Ga", 1.0, 0.3333, 0.1583], ["N", 0.0, 0.5, 0.1713], ["N", 0.1667, 0.8333, 0.1713], ["N", 0.0, 0.0, 0.1713], ["N", 0.1667, 0.3333, 0.1713], ["N", 0.3333, 0.6667, 0.1713], ["N", 0.3333, 0.1667, 0.1713], ["N", 0.5, 0.5, 0.1713], ["N", 0.6667, 0.8333, 0.1713], ["N", 0.5, 0.0, 0.1713], ["N", 0.6667, 0.3333, 0.1713], ["N", 0.8333, 0.6667, 0.1713], ["N", 0.8333, 0.1667, 0.1713], ["Ga", 0.0, 0.5, 0.2111], ["Ga", 0.1667, 0.8333, 0.2111], ["Ga", 0.0, 0.0, 0.2111], ["Ga", 0.1667, 0.3333, 0.2111], ["Ga", 0.3333, 0.6667, 0.2111], ["Ga", 0.3333, 0.1667, 0.2111], ["Ga", 0.5, 0.5, 0.2111], ["Ga", 0.6667, 0.8333, 0.2111], ["Ga", 0.5, 0.0, 0.2111], ["Ga", 0.6667, 0.3333, 0.2111], ["Ga", 0.8333, 0.6667, 0.2111], ["Ga", 0.8333, 0.1667, 0.2111], ["N", 0.1667, 0.6667, 0.2241], ["N", 0.3333, 1.0, 0.2241], ["N", 0.1667, 0.1667, 0.2241], ["N", 0.3333, 0.5, 0.2241], ["N", 0.5, 0.8333, 0.2241], ["N", 0.5, 0.3333, 0.2241], ["N", 0.6667, 0.6667, 0.2241], ["N", 0.8333, 1.0, 0.2241], ["N", 0.6667, 0.1667, 0.2241], ["N", 0.8333, 0.5, 0.2241], ["N", 0.0, 0.8333, 0.2241], ["N", 1.0, 0.3333, 0.2241], ["H", 0.3333, 1.0, 0.2448], ["H", 0.1667, 0.1667, 0.2448], ["H", 0.3333, 0.5, 0.2448], ["H", 0.5, 0.8333, 0.2448], ["H", 0.6667, 0.6667, 0.2448], ["H", 0.6667, 0.1667, 0.2448], ["H", 0.8333, 0.5, 0.2448], ["H", 0.0, 0.8333, 0.2448], ["H", 1.0, 0.3333, 0.2448], ["O", 0.4427, 0.4906, 0.6069], ["O", 0.4359, 0.3759, 0.8877], ["O", 0.8191, 0.6969, 0.9624], ["Ta", 0.0237, 0.7656, 0.7573], ["O", 0.4516, 0.1674, 0.9155], ["O", 0.2226, 0.9526, 0.9088], ["Ba", 0.9146, 0.5894, 0.8302], ["O", 0.8602, 0.0025, 0.9186], ["O", 0.1737, 0.3346, 0.8381], ["Ta", 0.4701, 0.643, 0.9438], ["Ta", 0.3223, 0.189, 0.8931], ["Ta", 0.5065, 0.8354, 0.6867], ["O", 0.4568, 0.691, 0.7117], ["O", 0.1402, 0.2874, 0.964], ["Ta", 0.5664, 0.4744, 0.6772], ["O", 0.838, 0.4272, 0.7744], ["O", 0.403, 0.3323, 0.692], ["O", 0.1892, 0.8651, 0.962], ["O", 0.7068, 0.356, 0.6078], ["Ba", 0.3926, 0.1093, 0.7271], ["O", 0.6573, 0.8036, 0.8362], ["O", 0.9173, 0.3958, 0.6487], ["O", 0.9709, 0.9932, 0.962], ["O", 0.9795, 0.2866, 0.919], ["O", 0.6847, 0.926, 0.7779], ["O", 0.898, 0.7697, 0.9113], ["Ta", 0.2703, 0.6825, 0.7946], ["O", 0.6363, 0.7086, 0.9194], ["Ta", 0.0198, 0.3189, 0.8217], ["O", 0.4838, 0.0079, 0.9618], ["O", 0.9996, 0.2963, 0.7819], ["O", 0.3162, 0.6682, 0.6037], ["O", 0.6741, 0.4138, 0.6582], ["O", 0.9381, 0.6607, 0.6547], ["O", 0.4057, 0.7604, 0.6545], ["O", 0.3026, 0.1347, 0.8579], ["Ta", 0.8054, 0.8296, 0.9387], ["O", 0.1579, 0.1728, 0.9113], ["Ba", 0.1609, 0.488, 0.8854], ["Ba", 0.5925, 0.6483, 0.7519], ["O", 0.359, 0.6914, 0.9646], ["O", 0.3298, 0.1559, 0.964], ["O", 0.0103, 0.5535, 0.6055], ["O", 0.0945, 0.7429, 0.7909], ["O", 0.4134, 0.6489, 0.8001], ["O", 0.8471, 0.1718, 0.9624], ["O", 0.5233, 0.9208, 0.8756], ["Ta", 0.6342, 0.323, 0.7813], ["O", 0.389, 0.6362, 0.8587], ["O", 0.6811, 0.5664, 0.7052], ["Ba", 0.6481, 0.1394, 0.6412], ["O", 0.3873, 0.8636, 0.7716], ["O", 0.5407, 0.6082, 0.6581], ["O", 0.986, 0.3632, 0.7253], ["Ta", 0.3402, 0.0189, 0.9447], ["O", 0.689, 0.9253, 0.6754], ["Ba", 0.2258, 0.8098, 0.631], ["Ta", 0.0381, 0.3223, 0.6334], ["O", 0.7879, 0.3497, 0.9113], ["O", 0.9188, 0.3563, 0.8471], ["O", 0.6041, 0.779, 0.6109], ["Ta", 0.8568, 0.3349, 0.9445], ["O", 0.4638, 0.9748, 0.6945], ["O", 0.0303, 0.2125, 0.6607], ["O", 0.0528, 0.6433, 0.8869], ["Ta", 0.025, 0.1631, 0.9373], ["O", 0.2316, 0.4848, 0.6456], ["O", 0.6083, 0.0004, 0.8208], ["O", 0.7024, 0.3309, 0.9635], ["O", 0.648, 0.4335, 0.8108], ["O", 0.4561, 0.0013, 0.608], ["Ta", 0.4825, 0.8149, 0.8458], ["O", 0.9136, 0.8908, 0.8046], ["O", 0.6584, 0.8254, 0.9634], ["O", 0.8938, 0.1156, 0.8275], ["Ba", 0.2008, 0.991, 0.8166], ["O", 0.1096, 0.5264, 0.8118], ["Ta", 0.4178, 0.6175, 0.6275], ["Ba", 0.8766, 0.4934, 0.6969], ["O", 0.3235, 0.8109, 0.8263], ["O", 0.3482, 0.5458, 0.9179], ["Ba", 0.2172, 0.4184, 0.6969], ["Ba", 0.8135, 0.8389, 0.6436], ["Ta", 0.0575, 0.8072, 0.8917], ["O", 0.6509, 0.1589, 0.76], ["O", 0.487, 0.1402, 0.796], ["Ba", 0.4487, 0.4632, 0.838], ["O", 0.2022, 0.5675, 0.761], ["O", 0.8212, 0.6518, 0.6071], ["O", 0.0208, 0.6195, 0.7373], ["O", 0.9954, 0.4947, 0.9616], ["Ba", 0.636, 0.4567, 0.9237], ["Ta", 0.7827, 0.9379, 0.8112], ["Ta", 0.5569, 0.0095, 0.7844], ["O", 0.1394, 0.3023, 0.6045], ["Ba", 0.7641, 0.1348, 0.8802], ["O", 0.49, 0.5079, 0.9634], ["Ta", 0.8534, 0.5178, 0.6279], ["Ta", 0.0071, 0.4393, 0.7588], ["O", 0.0348, 0.8436, 0.8565], ["O", 0.1576, 0.9874, 0.5932], ["O", 0.5419, 0.3622, 0.7554], ["O", 0.8643, 0.1878, 0.6114], ["O", 0.8449, 0.7296, 0.7569], ["O", 0.1503, 0.9421, 0.7449]]}, "structure_after_r2scan": {"lattice_angstrom": [[9.567, 5.524, 0.0], [-9.567, 5.524, 0.0], [0.0, 0.0, 49.213]], "sites_fractional": [["Ga", 0.9991, 0.5076, 0.569], ["Ga", 0.1605, 0.8474, 0.5662], ["Ga", 0.0136, 0.9979, 0.5694], ["Ga", 0.1634, 0.3333, 0.5681], ["Ga", 0.3297, 0.6689, 0.5671], ["Ga", 0.3144, 0.1472, 0.5699], ["Ga", 0.4885, 0.4917, 0.5706], ["Ga", 0.6536, 0.8212, 0.5741], ["Ga", 0.4965, 0.9995, 0.5726], ["Ga", 0.6679, 0.3314, 0.5719], ["Ga", 0.8235, 0.6585, 0.5699], ["Ga", 0.8386, 0.169, 0.5734], ["N", 0.1648, 0.6764, 0.5566], ["N", 0.3364, 0.9994, 0.555], ["N", 0.1648, 0.1686, 0.555], ["N", 0.3286, 0.5001, 0.5558], ["N", 0.5013, 0.8361, 0.5575], ["N", 0.4916, 0.3228, 0.5601], ["N", 0.6569, 0.6595, 0.5581], ["N", 0.8339, 0.9936, 0.562], ["N", 0.6687, 0.1641, 0.5591], ["N", 0.8282, 0.497, 0.5562], ["N", 0.9849, 0.823, 0.5549], ["N", 0.9967, 0.3374, 0.5572], ["Ga", 0.1662, 0.6678, 0.5169], ["Ga", 0.3354, 0.0007, 0.5163], ["Ga", 0.167, 0.1672, 0.5163], ["Ga", 0.3331, 0.4998, 0.5168], ["Ga", 0.5015, 0.8353, 0.5179], ["Ga", 0.4991, 0.3316, 0.5187], ["Ga", 0.6654, 0.6664, 0.5182], ["Ga", 0.8328, 0.9988, 0.5193], ["Ga", 0.6671, 0.1663, 0.5189], ["Ga", 0.8324, 0.4996, 0.5172], ["Ga", 0.9973, 0.8316, 0.5161], ["Ga", 0.9987, 0.3334, 0.5176], ["N", 0.0, 0.5, 0.5043], ["N", 0.1667, 0.8333, 0.5043], ["N", 0.0, 0.0, 0.5043], ["N", 0.1667, 0.3333, 0.5043], ["N", 0.3333, 0.6667, 0.5043], ["N", 0.3333, 0.1667, 0.5043], ["N", 0.5, 0.5, 0.5043], ["N", 0.6667, 0.8333, 0.5043], ["N", 0.5, 0.0, 0.5043], ["N", 0.6667, 0.3333, 0.5043], ["N", 0.8333, 0.6667, 0.5043], ["N", 0.8333, 0.1667, 0.5043], ["Ga", 0.0, 0.5, 0.4646], ["Ga", 0.1667, 0.8333, 0.4646], ["Ga", 0.0, 0.0, 0.4646], ["Ga", 0.1667, 0.3333, 0.4646], ["Ga", 0.3333, 0.6667, 0.4646], ["Ga", 0.3333, 0.1667, 0.4646], ["Ga", 0.5, 0.5, 0.4646], ["Ga", 0.6667, 0.8333, 0.4646], ["Ga", 0.5, 0.0, 0.4646], ["Ga", 0.6667, 0.3333, 0.4646], ["Ga", 0.8333, 0.6667, 0.4646], ["Ga", 0.8333, 0.1667, 0.4646], ["N", 0.1667, 0.6667, 0.4516], ["N", 0.3333, 1.0, 0.4516], ["N", 0.1667, 0.1667, 0.4516], ["N", 0.3333, 0.5, 0.4516], ["N", 0.5, 0.8333, 0.4516], ["N", 0.5, 0.3333, 0.4516], ["N", 0.6667, 0.6667, 0.4516], ["N", 0.8333, 1.0, 0.4516], ["N", 0.6667, 0.1667, 0.4516], ["N", 0.8333, 0.5, 0.4516], ["N", 0.0, 0.8333, 0.4516], ["N", 1.0, 0.3333, 0.4516], ["Ga", 0.1667, 0.6667, 0.4118], ["Ga", 0.3333, 1.0, 0.4118], ["Ga", 0.1667, 0.1667, 0.4118], ["Ga", 0.3333, 0.5, 0.4118], ["Ga", 0.5, 0.8333, 0.4118], ["Ga", 0.5, 0.3333, 0.4118], ["Ga", 0.6667, 0.6667, 0.4118], ["Ga", 0.8333, 1.0, 0.4118], ["Ga", 0.6667, 0.1667, 0.4118], ["Ga", 0.8333, 0.5, 0.4118], ["Ga", 0.0, 0.8333, 0.4118], ["Ga", 1.0, 0.3333, 0.4118], ["N", 0.0, 0.5, 0.3988], ["N", 0.1667, 0.8333, 0.3988], ["N", 0.0, 0.0, 0.3988], ["N", 0.1667, 0.3333, 0.3988], ["N", 0.3333, 0.6667, 0.3988], ["N", 0.3333, 0.1667, 0.3988], ["N", 0.5, 0.5, 0.3988], ["N", 0.6667, 0.8333, 0.3988], ["N", 0.5, 0.0, 0.3988], ["N", 0.6667, 0.3333, 0.3988], ["N", 0.8333, 0.6667, 0.3988], ["N", 0.8333, 0.1667, 0.3988], ["Ga", 0.0, 0.5, 0.359], ["Ga", 0.1667, 0.8333, 0.359], ["Ga", 0.0, 0.0, 0.359], ["Ga", 0.1667, 0.3333, 0.359], ["Ga", 0.3333, 0.6667, 0.359], ["Ga", 0.3333, 0.1667, 0.359], ["Ga", 0.5, 0.5, 0.359], ["Ga", 0.6667, 0.8333, 0.359], ["Ga", 0.5, 0.0, 0.359], ["Ga", 0.6667, 0.3333, 0.359], ["Ga", 0.8333, 0.6667, 0.359], ["Ga", 0.8333, 0.1667, 0.359], ["N", 0.1667, 0.6667, 0.346], ["N", 0.3333, 1.0, 0.346], ["N", 0.1667, 0.1667, 0.346], ["N", 0.3333, 0.5, 0.346], ["N", 0.5, 0.8333, 0.346], ["N", 0.5, 0.3333, 0.346], ["N", 0.6667, 0.6667, 0.346], ["N", 0.8333, 1.0, 0.346], ["N", 0.6667, 0.1667, 0.346], ["N", 0.8333, 0.5, 0.346], ["N", 0.0, 0.8333, 0.346], ["N", 1.0, 0.3333, 0.346], ["H", 0.3333, 1.0, 0.3253], ["H", 0.1667, 0.1667, 0.3253], ["H", 0.3333, 0.5, 0.3253], ["H", 0.5, 0.8333, 0.3253], ["H", 0.6667, 0.6667, 0.3253], ["H", 0.6667, 0.1667, 0.3253], ["H", 0.8333, 0.5, 0.3253], ["H", 0.0, 0.8333, 0.3253], ["H", 1.0, 0.3333, 0.3253], ["Ga", 0.0049, 0.5045, 0.9996], ["Ga", 0.1706, 0.8365, 0.9993], ["Ga", 0.0029, 0.0007, 0.9998], ["Ga", 0.1674, 0.3318, 0.0002], ["Ga", 0.3376, 0.6714, 0.0013], ["Ga", 0.335, 0.1673, 0.0015], ["Ga", 0.5009, 0.5015, 0.0007], ["Ga", 0.6691, 0.8358, 0.0004], ["Ga", 0.5032, 0.0009, 0.0003], ["Ga", 0.6748, 0.3343, 0.0], ["Ga", 0.8349, 0.6713, 0.9991], ["Ga", 0.8375, 0.1665, 1.0], ["N", 0.1694, 0.67, 0.0127], ["N", 0.3371, 0.0012, 0.0138], ["N", 0.1681, 0.1658, 0.0136], ["N", 0.3328, 0.4995, 0.0131], ["N", 0.5054, 0.838, 0.0139], ["N", 0.5059, 0.3356, 0.0121], ["N", 0.6674, 0.6679, 0.0133], ["N", 0.8368, 0.0012, 0.0131], ["N", 0.6708, 0.1664, 0.013], ["N", 0.8379, 0.5058, 0.0125], ["N", 0.0036, 0.8351, 0.0125], ["N", 0.0023, 0.336, 0.013], ["Ga", 0.1667, 0.6673, 0.0525], ["Ga", 0.3337, 0.9996, 0.0529], ["Ga", 0.1664, 0.1662, 0.0529], ["Ga", 0.3329, 0.4996, 0.0527], ["Ga", 0.5013, 0.8346, 0.0531], ["Ga", 0.5012, 0.3339, 0.0525], ["Ga", 0.6671, 0.6671, 0.0527], ["Ga", 0.8337, 0.0003, 0.0526], ["Ga", 0.6671, 0.1662, 0.0526], ["Ga", 0.8342, 0.5014, 0.0523], ["Ga", 0.0006, 0.8336, 0.0523], ["Ga", 0.0003, 0.3338, 0.0525], ["N", 0.0, 0.5, 0.0658], ["N", 0.1667, 0.8333, 0.0658], ["N", 0.0, 0.0, 0.0658], ["N", 0.1667, 0.3333, 0.0658], ["N", 0.3333, 0.6667, 0.0658], ["N", 0.3333, 0.1667, 0.0658], ["N", 0.5, 0.5, 0.0658], ["N", 0.6667, 0.8333, 0.0658], ["N", 0.5, 0.0, 0.0658], ["N", 0.6667, 0.3333, 0.0658], ["N", 0.8333, 0.6667, 0.0658], ["N", 0.8333, 0.1667, 0.0658], ["Ga", 0.0, 0.5, 0.1055], ["Ga", 0.1667, 0.8333, 0.1055], ["Ga", 0.0, 0.0, 0.1055], ["Ga", 0.1667, 0.3333, 0.1055], ["Ga", 0.3333, 0.6667, 0.1055], ["Ga", 0.3333, 0.1667, 0.1055], ["Ga", 0.5, 0.5, 0.1055], ["Ga", 0.6667, 0.8333, 0.1055], ["Ga", 0.5, 0.0, 0.1055], ["Ga", 0.6667, 0.3333, 0.1055], ["Ga", 0.8333, 0.6667, 0.1055], ["Ga", 0.8333, 0.1667, 0.1055], ["N", 0.1667, 0.6667, 0.1186], ["N", 0.3333, 1.0, 0.1186], ["N", 0.1667, 0.1667, 0.1186], ["N", 0.3333, 0.5, 0.1186], ["N", 0.5, 0.8333, 0.1186], ["N", 0.5, 0.3333, 0.1186], ["N", 0.6667, 0.6667, 0.1186], ["N", 0.8333, 1.0, 0.1186], ["N", 0.6667, 0.1667, 0.1186], ["N", 0.8333, 0.5, 0.1186], ["N", 0.0, 0.8333, 0.1186], ["N", 1.0, 0.3333, 0.1186], ["Ga", 0.1667, 0.6667, 0.1583], ["Ga", 0.3333, 1.0, 0.1583], ["Ga", 0.1667, 0.1667, 0.1583], ["Ga", 0.3333, 0.5, 0.1583], ["Ga", 0.5, 0.8333, 0.1583], ["Ga", 0.5, 0.3333, 0.1583], ["Ga", 0.6667, 0.6667, 0.1583], ["Ga", 0.8333, 1.0, 0.1583], ["Ga", 0.6667, 0.1667, 0.1583], ["Ga", 0.8333, 0.5, 0.1583], ["Ga", 0.0, 0.8333, 0.1583], ["Ga", 1.0, 0.3333, 0.1583], ["N", 0.0, 0.5, 0.1713], ["N", 0.1667, 0.8333, 0.1713], ["N", 0.0, 0.0, 0.1713], ["N", 0.1667, 0.3333, 0.1713], ["N", 0.3333, 0.6667, 0.1713], ["N", 0.3333, 0.1667, 0.1713], ["N", 0.5, 0.5, 0.1713], ["N", 0.6667, 0.8333, 0.1713], ["N", 0.5, 0.0, 0.1713], ["N", 0.6667, 0.3333, 0.1713], ["N", 0.8333, 0.6667, 0.1713], ["N", 0.8333, 0.1667, 0.1713], ["Ga", 0.0, 0.5, 0.2111], ["Ga", 0.1667, 0.8333, 0.2111], ["Ga", 0.0, 0.0, 0.2111], ["Ga", 0.1667, 0.3333, 0.2111], ["Ga", 0.3333, 0.6667, 0.2111], ["Ga", 0.3333, 0.1667, 0.2111], ["Ga", 0.5, 0.5, 0.2111], ["Ga", 0.6667, 0.8333, 0.2111], ["Ga", 0.5, 0.0, 0.2111], ["Ga", 0.6667, 0.3333, 0.2111], ["Ga", 0.8333, 0.6667, 0.2111], ["Ga", 0.8333, 0.1667, 0.2111], ["N", 0.1667, 0.6667, 0.2241], ["N", 0.3333, 1.0, 0.2241], ["N", 0.1667, 0.1667, 0.2241], ["N", 0.3333, 0.5, 0.2241], ["N", 0.5, 0.8333, 0.2241], ["N", 0.5, 0.3333, 0.2241], ["N", 0.6667, 0.6667, 0.2241], ["N", 0.8333, 1.0, 0.2241], ["N", 0.6667, 0.1667, 0.2241], ["N", 0.8333, 0.5, 0.2241], ["N", 0.0, 0.8333, 0.2241], ["N", 1.0, 0.3333, 0.2241], ["H", 0.3333, 1.0, 0.2448], ["H", 0.1667, 0.1667, 0.2448], ["H", 0.3333, 0.5, 0.2448], ["H", 0.5, 0.8333, 0.2448], ["H", 0.6667, 0.6667, 0.2448], ["H", 0.6667, 0.1667, 0.2448], ["H", 0.8333, 0.5, 0.2448], ["H", 0.0, 0.8333, 0.2448], ["H", 1.0, 0.3333, 0.2448], ["O", 0.4458, 0.4867, 0.607], ["O", 0.443, 0.3826, 0.8905], ["O", 0.8273, 0.6973, 0.9624], ["Ta", 0.0339, 0.7912, 0.7649], ["O", 0.4655, 0.1742, 0.9171], ["O", 0.2435, 0.95, 0.9085], ["Ba", 0.9571, 0.5828, 0.8324], ["O", 0.8713, 0.0058, 0.9185], ["O", 0.2178, 0.3279, 0.8346], ["Ta", 0.4838, 0.6541, 0.9439], ["Ta", 0.34, 0.1941, 0.8941], ["Ta", 0.5235, 0.8446, 0.686], ["O", 0.4913, 0.7204, 0.7136], ["O", 0.1501, 0.2891, 0.9639], ["Ta", 0.5623, 0.4534, 0.6771], ["O", 0.8725, 0.4391, 0.7752], ["O", 0.4052, 0.2993, 0.6908], ["O", 0.1952, 0.8644, 0.9623], ["O", 0.7135, 0.3631, 0.6082], ["Ba", 0.4182, 0.1048, 0.731], ["O", 0.7085, 0.7907, 0.8335], ["O", 0.9263, 0.3985, 0.6484], ["O", 0.9808, 0.9952, 0.962], ["O", 0.9969, 0.2933, 0.9188], ["O", 0.7265, 0.9208, 0.7751], ["O", 0.919, 0.7769, 0.9112], ["Ta", 0.3038, 0.6913, 0.7965], ["O", 0.651, 0.7074, 0.9196], ["Ta", 0.0641, 0.3117, 0.8179], ["O", 0.4918, 0.0093, 0.9624], ["O", 0.0458, 0.3252, 0.779], ["O", 0.3202, 0.6659, 0.6043], ["O", 0.6945, 0.4208, 0.6595], ["O", 0.9526, 0.6741, 0.6545], ["O", 0.4095, 0.7521, 0.6558], ["O", 0.3499, 0.1546, 0.8587], ["Ta", 0.8193, 0.8316, 0.938], ["O", 0.1674, 0.168, 0.911], ["Ba", 0.192, 0.4844, 0.8816], ["Ba", 0.6121, 0.6564, 0.7505], ["O", 0.3715, 0.6984, 0.9653], ["O", 0.3327, 0.1534, 0.9641], ["O", 0.0157, 0.5526, 0.6058], ["O", 0.1333, 0.7457, 0.7948], ["O", 0.4622, 0.6761, 0.8009], ["O", 0.858, 0.1758, 0.9619], ["O", 0.5758, 0.9096, 0.8739], ["Ta", 0.6747, 0.323, 0.7844], ["O", 0.4332, 0.6289, 0.8574], ["O", 0.6595, 0.5459, 0.7068], ["Ba", 0.6576, 0.15, 0.6427], ["O", 0.4278, 0.8828, 0.773], ["O", 0.5212, 0.5808, 0.66], ["O", 0.0204, 0.4079, 0.7226], ["Ta", 0.3471, 0.0171, 0.9453], ["O", 0.7011, 0.9302, 0.672], ["Ba", 0.2376, 0.8121, 0.6314], ["Ta", 0.0403, 0.3201, 0.6325], ["O", 0.8, 0.3546, 0.911], ["O", 0.9495, 0.3277, 0.8435], ["O", 0.6059, 0.7733, 0.6113], ["Ta", 0.8726, 0.3406, 0.9439], ["O", 0.4815, 0.9859, 0.6929], ["O", 0.031, 0.2045, 0.6592], ["O", 0.0703, 0.6389, 0.8856], ["Ta", 0.0368, 0.1646, 0.9371], ["O", 0.2297, 0.4781, 0.6447], ["O", 0.6766, 0.9945, 0.82], ["O", 0.7175, 0.3333, 0.9636], ["O", 0.6925, 0.4303, 0.8146], ["O", 0.4641, 0.0045, 0.6086], ["Ta", 0.5326, 0.8049, 0.8438], ["O", 0.9331, 0.8418, 0.7953], ["O", 0.669, 0.8304, 0.9627], ["O", 0.963, 0.1012, 0.8171], ["Ba", 0.2667, 0.9947, 0.8191], ["O", 0.1644, 0.5314, 0.8158], ["Ta", 0.4227, 0.6144, 0.6278], ["Ba", 0.902, 0.5663, 0.7029], ["O", 0.3778, 0.8256, 0.8282], ["O", 0.3624, 0.5732, 0.9171], ["Ba", 0.2116, 0.3874, 0.6937], ["Ba", 0.8357, 0.8553, 0.641], ["Ta", 0.0773, 0.8045, 0.8918], ["O", 0.6871, 0.1621, 0.7611], ["O", 0.5503, 0.141, 0.8026], ["Ba", 0.4844, 0.4477, 0.8386], ["O", 0.2453, 0.5873, 0.7625], ["O", 0.8292, 0.6542, 0.6074], ["O", 0.0607, 0.6534, 0.7447], ["O", 0.0071, 0.4998, 0.9617], ["Ba", 0.6487, 0.4602, 0.9257], ["Ta", 0.824, 0.9216, 0.807], ["Ta", 0.6045, 0.0118, 0.7853], ["O", 0.1405, 0.2965, 0.6039], ["Ba", 0.7851, 0.1427, 0.8806], ["O", 0.4926, 0.5107, 0.9629], ["Ta", 0.8624, 0.521, 0.6292], ["Ta", 0.0473, 0.4743, 0.757], ["O", 0.0664, 0.8505, 0.8568], ["O", 0.1554, 0.9862, 0.5939], ["O", 0.5621, 0.3488, 0.7611], ["O", 0.8646, 0.1878, 0.6109], ["O", 0.8742, 0.736, 0.7443], ["O", 0.1749, 0.9619, 0.7543]]}, "definitions": "The barrier for holes is the channel's valence edge less the insulator's, and that for electrons is the insulator's conduction edge less the channel's. By our own rule, the glass's valence edge passes over one filled level for every 20 anions, which in oxides usually puts it 0.2 to 0.7 eV under the highest, and with nitrogen can put it further. Its conduction edge passes over up to as many empty levels that are spread over fewer than ten atoms.", "run_times": ["r²SCAN and HSE06 on the channel's crystal (4 atoms): 11 s on 16 vCPUs (Intel Xeon).", "melt, quench and vibrations of the glass with PET-MAD, 6 runs (96 atoms): 1,093 to 2,024 s each on 4 vCPUs (AMD EPYC, Intel Xeon).", "r²SCAN relaxation of the glass in the DFT code, 6 runs (96 atoms): 195 to 939 s each on 16 vCPUs (AMD EPYC, Intel Xeon).", "levels of the glass in the DFT code, once with HSE06 and twice with dielectric-dependent PBE0, 6 runs (96 atoms): 274 to 909 s each on 16 vCPUs (AMD EPYC, Intel Xeon).", "melt and quench of the insulator on the channel with PET-MAD, 10 runs (273 atoms): 999 to 2,348 s each on 16 vCPUs (AMD EPYC, Intel Xeon).", "r²SCAN relaxation of the stack in the DFT code, 10 runs (363 atoms): 420 to 956 s each on 16 vCPUs (AMD EPYC, Intel Xeon)."]}